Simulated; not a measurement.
{"formula": "RbHBrCl", "space_group": "Cm", "property": "spin–orbit splittings at the band edges", "method": {"name": "r²SCAN with spin–orbit coupling", "program": "dft", "known_error": "In our tests on 11 semiconductors with no atom heavier than tellurium, r²SCAN's split-off energies were typically 5% under the measured ones (in Carrier and Wei, arXiv:cond-mat/0403409), while its gaps are usually too narrow, and its spin splittings have had only one test against measurement (Sakano et al., arXiv:1205.3005)."}, "notes": ["The bands, and so the gap, were made self-consistent with spin–orbit coupling, with no atom moved.", "Coordinates of k are in the reciprocal axes of the conventional cell.", "The remaining notes are on the crystal's structure and ground state.", "The gap of a halide in r²SCAN+rVV10 is typically 25 to 35% too narrow, by our tests."], "caution": "The crystal's structure or ground state is in some doubt; see the notes after the results.", "values": {"r²SCAN_gap_without_the_coupling_eV": 5.35, "r²SCAN_gap_with_the_coupling_eV": 5.25, "valence_top_at": "near k = (0.02, 0.06, 0)", "conduction_bottom_at": "Γ", "valence_spin_splitting_meV": 51, "valence_spin_splitting_coefficient_α_eV_Å": 0.34, "conduction_spin_splitting_meV": 0, "conduction_spin_splitting_coefficient_α_eV_Å": "under 0.05"}, "structure": {"cell": {"a": 11.474, "b": 4.732, "c": 4.904, "beta": 105.19}, "sites": [["Rb", "2a", 0, 0, 0], ["H", "2a", 0.3912, 0, 0.2678], ["Br", "2a", 0.5489, 0, 0.5392], ["Cl", "2a", 0.2921, 0, 0.0313]], "relaxed_in": "r²SCAN+rVV10", "starting_structure": "a calculated one from the Alexandria database"}, "ground_state": {"method": "r²SCAN+rVV10", "program": "dft", "energy_above_hull_meV_per_atom": 48, "magnetic_order": "none"}, "notes_on_the_results": {"notes": ["Without the coupling, the valence edge at the zone-boundary point k = (1, 0, 0) has three levels within 609 meV. With it, the second pair of levels there lies 278 meV lower than the first, and the third 784 meV lower. The closest fit to one threefold level has a split-off energy of 414 meV. That doesn't count as a value, since levels so far apart may be unrelated, and fit by chance.", "Without the coupling, the conduction edge isn't a threefold level that lies clear of the other bands, so it gets no split-off energy.", "Spins at the valence edge: the band's two branches lie 51 meV apart. The edge lies 0.084 Å⁻¹ from Γ, where time reversal makes them meet, and 14 meV higher than the band there. Near Γ they part by 2αk, with a linear coefficient α of 0.34 eV Å along [0 1 0] and next to nothing across it. The spins keep mostly to one axis, along [3 0 −2]. Their component along it makes up 100% of their squared length, with each direction of k weighted by its splitting squared. Rashba's pattern makes up 50% of the spins' squared length, with the same weights.", "Spins at the conduction edge: the band's two branches lie within 1 meV of each other. Near Γ they have no splitting that is linear in k, or one with a coefficient under 0.05 eV Å. The fit gives about 0.027, which is too small to be resolved here.", "The remaining notes are on the crystal's structure and ground state.", "The crystal's relaxation moved far from the starting structure."]}, "run_times": {"this_property": ["r²SCAN single point, 2 runs (4 atoms): 5 s (75 k-points) and 7 s (336 k-points) on 4 vCPUs (AMD EPYC).", "r²SCAN single point with band energies, 2 runs (4 atoms, 75 k-points): 5 s (bands at 25 k-points) and 9 s (bands at 139 k-points) on 4 vCPUs (AMD EPYC).", "r²SCAN+SOC single point with band energies (4 atoms, 75 k-points, with a search for the band edges over many further k-points): 12 s on 16 vCPUs (Intel Xeon).", "Together these used 4.9 vCPU-minutes."]}}